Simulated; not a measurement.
{"formula": "Ho2CdS4", "space_group": "Fd-3m", "property": "electronic permittivity and Born charges", "method": {"name": "HSE06 perturbation theory, with the ions held, on the structure from r²SCAN+rVV10", "program": "our DFT code", "known_error": "In our tests of HSE06 on 19 crystals without moments, the electronic permittivity was typically 2% from the measured one, and at worst 35% too low, but no tested crystal had 4f in the core."}, "notes": ["The indices and the reflectance, at normal incidence, hold well below the gap and above the vibrations, and the polarisability is by Clausius and Mossotti's relation.", "Tensors have x along a and y in the plane of a and b, and a Born tensor is that of the atom at its site's listed position, with a row for each direction of the field.", "The structure's stability wasn't tested in HSE06.", "The remaining notes are on the crystal's structure and ground state.", "Ho is calculated as trivalent, with its 4f electrons held in the core, so their moment and levels are left out. Its PAW file is pslibrary's, regenerated with an added f projector that was set by agreement with VASP.", "The gap in r²SCAN+rVV10 is typically 20 to 30% too narrow, by our tests."], "caution": "Some of these results are doubtful; see the notes after them.", "structure": {"origin_choice": 2, "cell": {"a": 11.147}, "sites": [["Ho", "16c", 0, 0, 0], ["Cd", "8b", 0.375, 0.375, 0.375], ["S", "32e", 0.243, 0.243, 0.243]], "relaxed_in": "r²SCAN+rVV10", "starting_structure": "a calculated one from the Materials Project"}, "values": {"electronic_permittivity": 5.33, "refractive_index": 2.31, "principal_refractive_indices": [2.309, 2.309, 2.309], "birefringence": 0.0, "reflectance_below_the_gap": 0.156, "electronic_polarisability_Å3_per_formula_unit": 24.4, "electronic_permittivity_tensor": [[5.33, 0, 0], [0, 5.33, 0], [0, 0, 5.33]], "born_charges_e": [{"site": "Ho", "mean": 3.67, "tensor": [[3.67, 0.41, 0.41], [0.41, 3.67, 0.41], [0.41, 0.41, 3.67]]}, {"site": "Cd", "mean": 2.59}, {"site": "S", "mean": -2.48, "tensor": [[-2.48, -0.2, -0.2], [-0.2, -2.48, -0.2], [-0.2, -0.2, -2.48]]}]}, "ground_state": {"method": "r²SCAN+rVV10", "program": "our DFT code", "energy_above_hull_meV_per_atom": 4, "magnetic_order_without_4f_moments": "none"}, "notes_on_the_results": {"notes": ["The field's k-mesh was a little too coarse. So HSE06's response is corrected by two thirds of the change that r²SCAN shows from that mesh to a converged one, since HSE06's electronic permittivity changed by about that share in our tests. Uncorrected, the mean electronic permittivity is 5.20."]}, "run_times": {"this_property": ["Our DFT code, HSE06 single point (14 atoms, 16 k-points): 29 s on 16 vCPUs (Intel Xeon).", "Our DFT code, HSE06 DFPT permittivity and Born charges with their ground state (14 atoms, 16 k-points): 2.4 min on 16 vCPUs (Intel Xeon).", "Our DFT code, r²SCAN DFPT permittivity and Born charges with their ground state (14 atoms, 16 k-points): 28 s on 4 vCPUs (AMD EPYC).", "Our DFT code, r²SCAN DFPT permittivity and Born charges with their ground state (14 atoms, 4×4×4 k-mesh, 6×6×6 k-mesh for the field's response in a reduced basis): 2.2 min on 16 vCPUs (AMD EPYC).", "Together these used 83 vCPU-minutes."]}}